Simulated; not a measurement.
{"formula": "Cr3B4", "space_group": "Immm", "property": "electric field gradients and quadrupole couplings", "method": {"name": "r²SCAN", "program": "dft", "known_error": "In our tests on 74 crystals, none a known magnet or with a U, 83 quadrupole couplings lay typically 10% from the measured ones, but small ones can be far off, and in four salts with nearly degenerate d orbitals Fe's Mössbauer splittings were mostly 1.6 to 3 times too large."}, "notes": ["The gradients are for atoms at rest. Vzz is the tensor's principal value of largest size. A coupling is the size of eQVzz/h, for the isotope's tabulated quadrupole moment Q (Stone, IAEA, INDC(NDS)-0833, 2021). A site's number counts its element's sites in the structure's order.", "The gradients are those of the magnetic state, whose order, uneven filling of the orbitals or slight distortion can give a site a gradient or an asymmetry that the structure's symmetry forbids. Where it makes a site's atoms differ, the largest is given. An NQR line leaves out the hyperfine field of that order, which would split it.", "The remaining notes are on the crystal's structure and ground state.", "r²SCAN puts the magnetic metals Cr, Fe and Co too low in energy beside many of their compounds, so one that has been made can seem unstable, most of all where that element is among its competing phases.", "r²SCAN can give a metal moments that are too large, or that the real one lacks, and can choose the wrong order."], "caution": "Some of these results are doubtful; see the notes after them.", "values": {"sites": {"Cr1": {"Vzz_1e21_V_per_m2": 0.83, "asymmetry": 0.12, "isotope": "53Cr", "quadrupole_coupling_size_MHz": 3.02, "highest_NQR_line_MHz": 1.51}, "Cr2": {"Vzz_1e21_V_per_m2": -1.55, "asymmetry": 0.74, "isotope": "53Cr", "quadrupole_coupling_size_MHz": 5.64, "highest_NQR_line_MHz": 3.07}, "B1": {"Vzz_1e21_V_per_m2": -0.34, "asymmetry": 0.31, "Vzz_axis": "towards a neighbouring B", "isotope": "11B", "quadrupole_coupling_size_MHz": 0.331, "highest_NQR_line_MHz": 0.168}, "B2": {"Vzz_1e21_V_per_m2": -0.28, "asymmetry": 0.02, "Vzz_axis": "at 17° to its shortest bond (to B)", "isotope": "11B", "quadrupole_coupling_size_MHz": 0.276, "highest_NQR_line_MHz": 0.138}}}, "structure": {"cell": {"a": 2.913, "b": 3.066, "c": 12.849}, "sites": [["Cr", "2a", 0, 0, 0], ["Cr", "4j", 0.5, 0, 0.1853], ["B", "4i", 0, 0, 0.4337], ["B", "4j", 0.5, 0, 0.3592]], "relaxed_in": "r²SCAN", "starting_structure": "a measured one from the Crystallography Open Database"}, "ground_state": {"method": "r²SCAN", "program": "dft", "energy_above_hull_meV_per_atom": 11, "magnetic_order": "antiferromagnetic"}, "notes_on_the_results": {"notes": ["By Löwdin's projections, B1's p orbital along the axis of Vzz holds 0.89 electrons, and the two across it 0.88 each on average; B2's p orbital along the axis of Vzz holds 0.86 electrons, and the two across it 0.90 each on average. These counts move charge from anions to cations, so they compare only between sites with like neighbours, and to about 0.03 electron. So small an imbalance says little about the gradient.", "At Cr1 and Cr2, a coarser mesh of k-points may change the gradient by up to a quarter, or by 0.04 × 10²¹ V/m² where it is small.", "The remaining notes are on the crystal's structure and ground state.", "In its magnetic order, a distortion strains the crystal by up to 0.5%, which is averaged out in the structure that is given."]}, "run_times": {"this_property": ["r²SCAN single point with electric field gradients, 2 runs (14 atoms, spin-polarised): 65 s (756 k-points) and 2.7 min (1,728 k-points) on 16 vCPUs (Intel Xeon).", "r²SCAN single point (14 atoms, 756 k-points, spin-polarised): 49 s on 16 vCPUs (Intel Xeon).", "Together these used 73 vCPU-minutes."]}}